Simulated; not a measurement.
{"material": "Fm-3m HfB₁₂(100) on P4/nmm CuMnAs(001)", "family": "joints between two conductors", "design": {"substrate": "CuMnAs", "film": "HfB12", "fit": 1}, "method": "One abrupt interface between two stoichiometric slabs in vacuum, at 0 K, with the film strained to the substrate. Indices are on the axes of each space group's standard setting. Each crystal was relaxed beforehand in r²SCAN+rVV10 in VASP. The learned potential PET-MAD ranked its faces and endings, and with D3 chose the arrangement, and but for magnetic metals and some other magnets set the film's thinning and inner displacements and each slab's far face, which DFT holds as they are. r²SCAN+rVV10 in our DFT code (PAW, 480 eV, dipole correction) relaxed up to 6 Å on each side of the interface, and the same atoms of each slab alone, for up to three pairs of endings. The values are those of the pair with the highest work of separation less the cost of its two cuts, which is the potential's less what the bare slabs gain in DFT.", "check_against_measurements": {"summary": "The works were compared with published values for 30 pairs. The 6 pairs of solid elements, whose values rest on estimated surface energies, were 0.27 J/m² off (root mean square), but the 24 of a metal on a carbide, nitride or boride, mostly measured as liquid drops and then raised by 28% (the median by which the solid metals' calculated surface energies exceed their liquids' measured surface tensions), were 1.3 J/m² too high on average, and their differences hardly beat predicting none (1.15 against 1.26 J/m²). The work functions of 41 faces, nearly all of elements, were 0.31 eV off, and 0.11 eV too low on average. Works between other compounds, and the distance, are unchecked. About a fifth of the library was added after this comparison: most of its magnets, ordered alloys and semimetals, every crystal of over 24 atoms, and those with Pr, Nd or a noble gas.", "properties": {"work of separation": {"bar": "missed, with an error in a change of 1.18 J/m², against a bar of 0.45 and 1.44 for predicting no change", "least_change_taken_as_resolved": "1.45 J/m²"}, "contact potential": {"bar": "missed, with an error in a change of 0.41 eV, against a bar of 0.30 and 0.82 for predicting no change", "least_change_taken_as_resolved": "0.45 eV"}}}, "warnings": ["r²SCAN often makes a magnetic metal's moments too large, as it may CuMnAs's.", "Nothing tests how far the two crystals would react in time, or whether this interface could be grown. Other faces, endings or oxygen contents can give very different values."], "substrate": {"formula": "CuMnAs", "space_group": "P4/nmm", "lattice_lengths_A": [3.777, 3.777, 6.269], "face": "(001)", "cells_in_the_ending": 1, "outer_planes_before_relaxing": "Cu₂, As at 1.7 Å, Mn at 2.1 Å", "on_the_relaxed_bare_face": "each element's outermost atom lies at a depth of 0.0 Å for Cu, 1.5 Å for As and 2.0 Å for Mn", "space_group_note": "The group is that without the spins. The cell was relaxed in a magnetic order of lower symmetry.", "bare_work_function_eV": 4.71}, "film": {"formula": "HfB12", "space_group": "Fm-3m", "lattice_lengths_A": [7.364, 7.364, 7.364], "face": "(100)", "cells_in_the_ending": 1, "outer_planes_before_relaxing": "HfB₄, B₄ at 1.3 Å, B₄ at 2.4 Å", "on_the_relaxed_bare_face": "each element's outermost atom lies at a depth of 0.0 Å for B and 0.4 Å for Hf", "note": "The lattice lengths are the unstrained crystal's, and the bare levels the strained film's.", "bare_work_function_eV": 4.17}, "fit": "1 cell of HfB₁₂(100) on 2 of CuMnAs(001), with [01-1] along [110], in 28.5 Å² and 63 atoms; the film is strained by +2.6% and +2.6% in the plane and −1.3% along its normal", "values": {"work_of_separation_J_per_m2": 3.59, "shortest_distance_across_A": 2.19, "contact_potential_eV": -0.54}, "standard_errors": {}, "definitions": {"work_of_separation_J_per_m2": "The energy to part the interface into two relaxed slabs, with the film still strained.", "shortest_distance_across_A": "The shortest distance between an atom of the substrate and one of the film.", "contact_potential_eV": "The film's work function less the substrate's, on the bare faces that join."}, "search": ["the learned potential PET-MAD, with D3's dispersion, relaxed 32 placings of 4 pairs of endings, and has a work of separation of 4.19 J/m² for this one", "CuMnAs ends, before relaxing and in one cell of its face, in Cu₂, As at 1.7 Å, Mn at 2.1 Å", "HfB₁₂ ends, before relaxing and in one cell of its face, in HfB₄, B₄ at 1.3 Å, B₄ at 2.4 Å", "the potential has no spin, and was given Ti in place of Mn", "in the search, magnetic CuMnAs kept its bulk's structure throughout"], "other_endings": ["in the same DFT with HfB₁₂ ending in B₄, B₄ at 1.2 Å, HfB₄ at 2.4 Å, which ranks 0.43 J/m² behind: contact potential +0.26 eV and work of separation 3.29 J/m², with a bare work function of 4.97 eV for HfB₁₂ and B–Cu nearest across (its joined cell's furthest atom, of B, moved 0.44 Å)"], "bonding": "shortest distance across 2.19 Å (B–Cu, the film's atom first); contacts within 1.17 times their covalent radii and 0.7 Å of both atoms' shortest: B–Cu 28.0 per nm² at 2.19 Å, Hf–Cu 14.0 per nm² at 2.84–2.85 Å", "magnetism": ["bulk CuMnAs is antiferromagnetic, with 4.0 µB on Mn, which came lowest from 8 collinear starts in VASP's r²SCAN before it was relaxed, by 18 meV for each magnetic atom; longer and non-collinear orders weren't tried, and the real crystal's may differ", "in our DFT code's spheres, which differ from VASP's, its magnetic atoms nearest the interface have 3.9 µB on Mn, against 3.9 µB on Mn at the bare face; inside the slab they have 3.9 µB on Mn", "CuMnAs's cells are counted as magnetic ones, and its slab's moments needn't cancel", "with spins started as in the bulk, the joined cell has 0.1 µB, and its parts 0.5"], "moments_of_the_structures_atoms_bohr_magnetons": [-0.09, 4.0, -3.89, 0.03, 0.01, 0.01, 0.01, 3.93, -3.9, -0.01, -0.01, -0.01, -0.09, 4.0, -3.9, 0.03, 0.01, 0.01, 0.01, 3.93, -3.93, -0.01, -0.01, -0.01, -0.0, -0.0, 0.0, 0.0, -0.0, -0.0, -0.0, -0.0, -0.0, -0.0, -0.0, -0.0, -0.0, -0.0, -0.0, 0.0, 0.0, 0.0, 0.0, -0.0, -0.0, -0.0, 0.0, 0.0, 0.0, 0.0, 0.0, 0.0, -0.0, -0.0, 0.0, 0.0, 0.0, 0.0, 0.02, -0.0, -0.0, -0.0, -0.0], "structure": {"cell_A": [[3.777, 3.777, 0.0], [-3.777, 3.777, 0.0], [0.0, 0.0, 35.84]], "symbols": "As Mn Mn As Cu Cu As Mn Mn As Cu Cu As Mn Mn As Cu Cu As Mn Mn As Cu Cu B B B B B B B B Hf B B B B B B B B B B B B Hf B B B B B B B B B B B B Hf B B B B", "substrate_atoms": 24, "positions_from_the_learned_potential_A": [[0.0, 0.0, 6.86], [1.89, 1.89, 7.33], [0.0, 0.0, 9.34], [1.89, 1.89, 9.82], [0.0, 1.89, 11.47], [-1.89, 3.78, 11.47], [0.0, 0.0, 13.13], [1.89, 1.89, 13.6], [0.0, 0.0, 15.61], [1.89, 1.89, 16.09], [0.0, 1.89, 17.74], [-1.89, 3.78, 17.74], [0.0, 3.78, 6.86], [-1.89, 1.89, 7.33], [0.0, 3.78, 9.34], [-1.89, 1.89, 9.82], [0.0, 5.67, 11.47], [1.89, 3.78, 11.47], [0.0, 3.78, 13.13], [-1.89, 1.89, 13.6], [0.0, 3.78, 15.61], [-1.89, 1.89, 16.09], [0.0, 5.67, 17.74], [1.89, 3.78, 17.74], [-2.36, 3.77, 28.98], [2.36, 3.78, 28.98], [-0.0, 6.71, 28.9], [0.0, 0.84, 28.89], [-0.93, 3.77, 28.22], [0.94, 3.78, 28.21], [0.0, 5.25, 27.96], [0.0, 2.3, 27.95], [0.0, 7.55, 26.52], [-1.31, 5.02, 26.79], [1.32, 2.53, 26.79], [-1.32, 2.53, 26.79], [1.31, 5.03, 26.79], [1.29, 3.78, 25.54], [-1.28, 3.78, 25.53], [0.0, 2.51, 25.55], [0.0, 5.04, 25.55], [2.5, 3.78, 24.35], [-2.5, 3.78, 24.35], [-0.0, 1.27, 24.35], [-0.0, 6.28, 24.35], [0.01, 3.78, 23.02], [-1.29, 1.29, 23.11], [1.29, 6.26, 23.11], [-1.28, 6.26, 23.11], [1.29, 1.29, 23.11], [-2.48, 3.78, 21.88], [2.48, 3.78, 21.88], [-0.0, 6.26, 21.87], [-0.0, 1.29, 21.87], [-1.28, 3.78, 20.65], [1.28, 3.78, 20.66], [-0.0, 5.06, 20.65], [0.0, 2.5, 20.65], [3.77, 3.78, 19.81], [-1.29, 5.06, 19.41], [1.28, 2.5, 19.41], [-1.28, 2.49, 19.41], [1.29, 5.05, 19.41]], "relaxed_positions_A": [[0.0, 0.0, 6.86], [1.89, 1.89, 7.33], [0.0, 0.0, 9.34], [1.89, 1.89, 9.82], [0.0, 1.89, 11.47], [-1.89, 3.78, 11.47], [-0.0, 0.0, 13.17], [1.89, 1.89, 13.58], [-0.0, 0.0, 15.7], [1.89, 1.89, 16.07], [-0.0, 1.97, 17.74], [-1.81, 3.78, 17.74], [0.0, 3.78, 6.86], [-1.89, 1.89, 7.33], [0.0, 3.78, 9.34], [-1.89, 1.89, 9.82], [0.0, 5.67, 11.47], [1.89, 3.78, 11.47], [-0.0, 3.78, 13.12], [-1.89, 1.89, 13.58], [-0.0, 3.78, 15.59], [-1.89, 1.89, 16.07], [-0.0, 5.58, 17.74], [1.81, 3.78, 17.74], [-2.36, 3.77, 29.02], [2.36, 3.78, 29.02], [-0.0, 6.72, 28.93], [0.0, 0.84, 28.92], [-0.93, 3.78, 28.25], [0.94, 3.78, 28.25], [-0.0, 5.25, 28.0], [0.0, 2.3, 27.99], [0.0, 7.55, 26.56], [-1.31, 5.02, 26.83], [1.32, 2.53, 26.83], [-1.32, 2.53, 26.83], [1.31, 5.03, 26.83], [1.29, 3.78, 25.57], [-1.28, 3.78, 25.57], [0.0, 2.51, 25.59], [0.0, 5.04, 25.58], [2.5, 3.78, 24.39], [-2.5, 3.78, 24.39], [-0.0, 1.28, 24.38], [-0.0, 6.28, 24.39], [-0.0, 3.78, 22.96], [-1.28, 1.29, 23.13], [1.28, 6.27, 23.13], [-1.28, 6.27, 23.13], [1.28, 1.29, 23.13], [-2.49, 3.78, 21.87], [2.49, 3.78, 21.87], [-0.0, 6.26, 21.87], [-0.0, 1.29, 21.88], [-1.28, 3.78, 20.66], [1.28, 3.78, 20.66], [-0.0, 5.06, 20.66], [-0.0, 2.5, 20.66], [3.78, 3.78, 19.79], [-1.29, 5.07, 19.43], [1.29, 2.49, 19.43], [-1.29, 2.49, 19.43], [1.29, 5.07, 19.43]], "largest_force_eV_per_A": 0.052}, "run_times": ["structure search with the learned potential PET-MAD and D3 (63 atoms): 270 s on 16 vCPUs (AMD EPYC).", "r²SCAN+rVV10 relaxation of a slab in our DFT code, 5 runs (24 to 63 atoms): 27 to 340 s each on 16 vCPUs (AMD EPYC, Intel Xeon).", "r²SCAN+rVV10 single point of a slab in our DFT code, 5 runs (24 to 63 atoms): 17 to 176 s each on 16 vCPUs (AMD EPYC, Intel Xeon)."]}